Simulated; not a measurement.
{"formula": "C14H14N4O2", "space_group": "P-1", "property": "effective masses", "method": {"name": "r²SCAN+rVV10 without spin–orbit coupling or phonons, as the bare bands' conductivity masses, averaged over each edge's carriers at 300 K", "program": "The DFT code and BoltzTraP2 26.3.1"}, "notes": ["A carrier's mass is the harmonic mean over directions.", "The distance to the next band is the least at one k-point, among the states within 0.1 eV of the edge.", "A density-of-states mass gives the effective density of states at 300 K, and can lie under the conductivity mass where a band isn't parabolic.", "Values are capped at 50 mₑ. A heavier mass is only rough, and the interpolation's noise can make it far too light.", "Coordinates of k are in the reciprocal axes of the conventional cell.", "The remaining notes are on the crystal's structure and ground state.", "In a crystal of molecules, the gap in r²SCAN+rVV10 was typically 35 to 45% narrower than by G₀W₀ in our tests."], "caution": "Some of these results are doubtful; see the notes after them.", "values": {"electron_mass_mₑ": 9.8, "electron_masses_by_direction_mₑ": {"normal to the bc plane": 6.2, "along b": 9.4, "normal to the ab plane": 27}, "electron_density_of_states_mass_mₑ": 5.8, "effective_density_of_conduction_states_at_300_K_per_cm3": 3.5e+20, "conduction_bottom_at": "zone-boundary point k = (0, 0.5, 0)", "distance_to_the_next_conduction_band_eV": 0.06, "hole_mass_mₑ": "over 50", "hole_masses_by_direction_mₑ": {"at 21° from the normal to the ac plane": 35, "at 24° from a": "over 50", "at 21° from the normal to the ab plane": "over 50"}, "hole_density_of_states_mass_mₑ": 16, "effective_density_of_valence_states_at_300_K_per_cm3": 1.6e+21, "valence_top_at": "zone-boundary point k = (0.5, 0, −0.5)", "distance_to_the_next_valence_band_eV": 0.02}, "structure": {"cell": {"a": 7.417, "b": 8.366, "c": 10.106, "alpha": 76.84, "beta": 89.38, "gamma": 81.74}, "sites": [["C", "2i", -0.0017, 0.172, 0.1326], ["C", "2i", 0.04, 0.3233, 0.9077], ["C", "2i", 0.1046, 0.6533, 0.3248], ["C", "2i", 0.1845, 0.391, 0.9493], ["C", "2i", 0.1896, 0.1944, 0.3184], ["C", "2i", 0.2221, 0.8352, 0.0435], ["C", "2i", 0.2392, 0.3568, 0.0891], ["C", "2i", 0.241, 0.4934, 0.8302], ["C", "2i", 0.2901, 0.9181, 0.4772], ["C", "2i", 0.3119, 0.0303, 0.3552], ["C", "2i", 0.4044, 0.7671, 0.5117], ["C", "2i", 0.4524, 0.991, 0.2701], ["C", "2i", 0.4336, 0.1597, 0.6956], ["C", "2i", 0.4584, 0.2732, 0.5751], ["H", "2i", 0.0834, 0.5732, 0.4229], ["H", "2i", 0.0712, 0.7824, 0.3313], ["H", "2i", 0.0646, 0.1916, 0.3758], ["H", "2i", 0.1848, 0.949, 0.5464], ["H", "2i", 0.2009, 0.8828, 0.1346], ["H", "2i", 0.2463, 0.6273, 0.2971], ["H", "2i", 0.2597, 0.2924, 0.3388], ["H", "2i", 0.2547, 0.9327, 0.9598], ["H", "2i", 0.3325, 0.7306, 0.0615], ["H", "2i", 0.3515, 0.5663, 0.8202], ["H", "2i", 0.3243, 0.1875, 0.7624], ["H", "2i", 0.3854, 0.6803, 0.6063], ["H", "2i", 0.3705, 0.3916, 0.5498], ["H", "2i", 0.4742, 0.0799, 0.177], ["O", "2i", 0.0768, 0.9276, 0.7859], ["O", "2i", 0.3583, 0.4165, 0.1366], ["N", "2i", 0.0164, 0.3841, 0.7726], ["N", "2i", 0.0547, 0.7822, 0.0043], ["N", "2i", 0.1405, 0.2433, 0.1732], ["N", "2i", 0.1408, 0.489, 0.7243]], "relaxed_in": "r²SCAN+rVV10", "starting_structure": "a measured one from the Crystallography Open Database"}, "ground_state": {"method": "r²SCAN+rVV10", "program": "dft", "energy_above_hull_meV_per_atom": 200, "magnetic_order": "none"}, "notes_on_the_results": {"notes": ["Holes, whose edge lies at the zone-boundary point k = (0.5, 0, −0.5): 34.9 mₑ at 21° from the normal to the ac plane, 61 at 24° from a and 180 at 21° from the normal to the ab plane, with a harmonic mean of 59. Their density-of-states mass, with all bands and valleys, is 16.2 mₑ. At the edge's own wavevector, the next band lies 0.09 eV lower. Among the states within 0.1 eV of the edge, that vertical distance falls to about 0.02 eV.", "HSE06 puts the valence top at zone-boundary point k = (0, 0.5, 0), so the holes' masses may differ from these.", "The remaining notes are on the crystal's structure and ground state.", "Its volume ends 7% smaller and its cell's b ends 6% shorter than in the measured structure from which it began. The calculation leaves out thermal and zero-point expansion."], "on_the_method": {"known_error": "We have no test on crystals of molecules or on bands as narrow as its electrons' and holes', whose masses depend strongly on the functional, and whose real carriers often hop as small polarons."}}, "run_times": {"this_property": ["r²SCAN+rVV10 single point with band energies, 5 runs (68 atoms, 18 k-points): from 5 s (bands at 1 k-point) to 2.4 min (bands at 320 k-points) on 16 vCPUs, summing to 5.8 min.", "BoltzTraP2, band interpolation and Boltzmann transport (68 atoms, 7 bands, 210 irreducible k-points): 3 s on 4 vCPUs (Intel Xeon).", "Together these used 92 vCPU-minutes."]}}